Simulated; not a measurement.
{"step": "iPr-amd* → CH3CH(CH3)NC(CH3)NC(CH3)CH3* + H*", "abbreviations": {"iPr-amd": "N,N'-diisopropylacetamidinate, C8H17N2"}, "face": "NiAl(110)", "about": "Part of a network of reactions for the thermal atomic layer deposition of NiAl on itself. The slab was cut from the crystal at rev-vdW-DF2's lattice (a = 2.881 Å), and is 6.2 Å thick, with its lowest 50% of atoms held and Al and Ni outermost. In rev-vdW-DF2 it had the lowest surface energy of 8 endings of 5 low-index faces that aren't polar, each in its smallest cell, at chemical potentials midway between those of the film's equilibria with its two neighbouring solids. In rev-vdW-DF2's tests of this slab with Cl, CO and an adatom, a finer k-mesh than the energies' moved an energy of adsorption by up to 0.02 eV (1.2%), a wider cell (where the site was the same) by 0.01 eV (1.1%), and more held layers by 0.04 eV (2.9%), where the percentages are of those energies' mean size.", "method": "Plane-wave PAW DFT in our DFT code. rev-vdW-DF2 made the structures and vibrations, from starts that learned potentials proposed, and r²SCAN+rVV10, optB88-vdW and RPBE are single points on those structures. optB88-vdW is close kin to rev-vdW-DF2, so their agreement shows little, and RPBE has no dispersion, so it binds large fragments too weakly. A star marks what is adsorbed. Each fragment is alone in its cell on a clean face, where a film that grows is crowded and rough. Energies are electronic, with no zero-point energy unless they say so. The slab is Al56Ni56, with its lowest 56 atoms held, in a cell of 1.64 nm² by 25 Å, with a dipole correction. Its k-mesh is 2×2 shifted for structures and 3×3 for energies, which are extrapolated from a Gaussian smearing of 0.2 eV. Each energy had a search for lower electronic states. rev-vdW-DF2's also tested for a magnet, and the other methods have spin only where it found one. Wavenumbers are with the slab held still, so by the reduced mass the stretch of a bond to one of its atoms is too low, by up to about half where that atom is much the lighter. Reactants and products are each at their lowest found, and apart, from runs that aren't among those timed here. Atoms count as bonded within 1.22 times the sum of their covalent radii plus 0.1 Å, and hollows of different stacking aren't told apart.", "search": "The learned potential PET-MAD began 18 scans and 40 guesses with the bonds half made, and refined the lowest, which it also tried at 24 other places. Another learned potential climbed from 32 copies of the lowest tops. DFT tried 4 of the lowest paths, and a lower one may exist. Moves between sites and conformers are taken to be faster than the step. One calculator jumped between all these structures, which is the likely cause of any warning on its trajectory's energy.", "known_errors": ["Against 15 barriers of small molecules on Ru, Rh, Ir and NiAl, derived from measurements (three are those of functionals that match molecular beams, one of them RPBE), the mean absolute error was 0.41 eV (46% of the mean size) in rev-vdW-DF2, 0.50 (55%) in r²SCAN+rVV10, 0.35 (39%) in optB88-vdW and 0.16 (18%) in RPBE. On average rev-vdW-DF2 put the 7 from the gas 0.56 eV (77%) too low, the 5 splittings on the surface 0.29 eV (31%) too low and the 3 recombinations 0.28 eV (22%) too high. In rev-vdW-DF2, 29 differences between them of over 0.2 eV (0.87 on average) were 58% off, and 86% had the right sign. So rev-vdW-DF2 missed our pass mark (0.2 eV and 25%, with differences under 50% off and 85% right in sign). RPBE met it. Trends between faces are barely tested. No measured case had a halogen, a precursor or a large ligand, or was on Mo or a silicide.", "A random 162 steps were searched again on PET-MAD alone, about three times as hard and from another seed. In rev-vdW-DF2 its top was over 0.1 eV lower (about 14% of a typical barrier) in 24, and that much higher in 11. Only 10 of the lower ones were converged saddles that lead to the products, and those were at most 0.5 eV lower.", "As a test of the program alone, VASP made r²SCAN+rVV10 single points on the same structures for 1099 steps of smaller fragments without spin. Its barriers differed from our DFT code's by a mean 0.004 eV (0.6% of their mean size), and by at most 0.03."], "outcome": "The top is a saddle that was converged on DFT's forces, with a negative curvature along its mode. DFT relaxations from its two sides gave the structures before and after it. Those could stop at 0.05 eV/Å, so either may be a shelf and no true minimum.", "top_above_the_reactants_eV": {"rev-vdW-DF2": 1.2, "r²SCAN+rVV10": 1.16, "optB88-vdW": 1.33, "RPBE": 1.72, "range": "0.56 eV, 41% of their mean size (0.17 eV without RPBE)"}, "reaction_energy_eV": {"rev-vdW-DF2": 0.5, "r²SCAN+rVV10": 0.32, "optB88-vdW": 0.64, "RPBE": 0.83, "range": "0.51 eV, 89% of their mean size (0.32 eV without RPBE)", "signs": "agree"}, "rates": {"about": "By transition-state theory, at kT/h over the highest in free energy of the top and the two sides, with no tunnelling, diffusion or count of equivalent paths. Where two fragments meet, a constant is per site, and is to be multiplied by both coverages. The adsorbate's atoms vibrate harmonically on a rigid slab, with imaginary modes and those under 50 cm⁻¹ raised to that, which understates the entropy of what is loosely bound.", "°C": [200, 300, 400], "forward": {"rev-vdW-DF2_zero_point_change_to_the_top_eV": -0.21, "rev-vdW-DF2_prefactor_over_the_top_at_300_°C_per_s": "4.8e+11", "log10_rate_constant_per_s": {"rev-vdW-DF2": [1.0, 2.9, 4.3], "r²SCAN+rVV10": [1.5, 3.3, 4.6], "optB88-vdW": [-0.3, 1.9, 3.4], "RPBE": [-4.5, -1.6, 0.4], "range": [6.0, 4.9, 4.2], "range_without_RPBE": [1.8, 1.4, 1.2]}}, "backward": {"rev-vdW-DF2_zero_point_change_to_the_top_eV": -0.05, "rev-vdW-DF2_prefactor_over_the_top_at_300_°C_per_s": "3.2e+12", "log10_rate_constant_per_s": {"rev-vdW-DF2": [5.6, 6.8, 7.7], "r²SCAN+rVV10": [4.1, 5.6, 6.7], "optB88-vdW": [5.7, 6.9, 7.8], "RPBE": [3.5, 5.1, 6.3], "range": [2.2, 1.8, 1.5], "range_without_RPBE": [1.6, 1.3, 1.1]}}}, "in_rev-vdW-DF2": {"apart": {"iPr-amd*": "N to 1 Al (×2)", "CH3CH(CH3)NC(CH3)NC(CH3)CH3*": "C to 1 Ni; N to 1 Al and 1 Ni; N to 1 Al", "H*": "H to 1 Al and 2 Ni"}, "along_the_path": {"before": {"eV_against_the_top_on_the_structures_mesh": -0.85, "parting_C7–H8_Å": 1.11, "bonded": "C to 1 Ni; N to 1 Al and 1 Ni (×2)"}, "top": {"eV_against_the_top_on_the_structures_mesh": 0.0, "parting_C7–H8_Å": 1.65, "bonded": "C to 1 Ni; N to 1 Al; H to 1 Ni; N to 1 Al and 1 Ni"}, "after": {"eV_against_the_top_on_the_structures_mesh": -0.43, "parting_C7–H8_Å": 3.39, "bonded": "C to 1 Ni; N to 1 Al; H to 1 Al and 2 Ni; N to 1 Al and 1 Ni"}}, "at_the_top": {"bonds_to_the_slab_Å": {"C5–Ni(s)": [2.08], "N6–Al(s)": [2.01], "H8–Ni(s)": [1.64], "N17–Al(s)": [1.94], "N17–Ni(s)": [2.08]}, "own_bonds_Å": {"C1–C5": 1.52, "C5–N6": 1.41, "N6–C7": 1.36, "C7–C9": 1.51, "C7–C13": 1.51, "C5–N17": 1.48, "N17–C18": 1.51, "C18–C20": 1.52, "C18–C24": 1.53}, "bader_charge_e": -1.41, "bader_charges_e": {"C1": 0.02, "C5": 0.53, "N6": -1.31, "C7": 0.43, "C9": 0.02, "C13": 0.03, "N17": -1.25, "C18": 0.3, "C20": 0.03, "C24": 0.01}, "work_function_eV": {"clean": 4.87, "with_it": 4.07}, "d_band_centre_of_the_bonded_atoms_when_clean_eV": -1.54, "largest_move_of_a_slab_atom_Å": 0.18, "wavenumbers_cm-1": "628i 64 78 93 98 128 159 180 190 204 218 241 255 264 270 282 324 329 361 388 407 423 469 539 574 605 677 746 778 793 858 886 900 905 917 925 925 966 1001 1035 1085 1098 1112 1141 1149 1173 1219 1264 1317 1341 1344 1345 1353 1365 1374 1406 1409 1419 1422 1426 1430 1441 1442 1453 1462 2787 2901 2911 2930 2933 2936 2962 2988 2992 3001 3003 3004 3006 3014 3028 3056", "structure_Å": "C1 0.00 0.00 2.81; H2 -0.63 0.89 2.66; H3 0.43 0.06 3.82; H4 -0.65 -0.88 2.76; C5 1.09 -0.03 1.75; N6 2.13 -0.97 1.88; C7 2.17 -2.17 2.53; H8 2.18 -3.17 1.22; C9 1.02 -2.79 3.28; H10 1.26 -3.84 3.49; H11 0.08 -2.77 2.71; H12 0.84 -2.29 4.24; C13 3.54 -2.54 3.06; H14 3.66 -2.09 4.07; H15 3.65 -3.63 3.15; H16 4.35 -2.15 2.42; N17 1.64 1.31 1.43; C18 2.20 2.11 2.59; H19 2.78 2.91 2.08; C20 3.20 1.34 3.44; H21 2.71 0.55 4.03; H22 3.98 0.88 2.82; H23 3.68 2.04 4.15; C24 1.16 2.85 3.44; H25 0.39 3.33 2.80; H26 0.65 2.20 4.16; H27 1.66 3.65 4.00; Ni(s) 0.45 -0.57 -0.16; Al(s) 2.98 -1.21 0.07; Ni(s) 2.83 -3.76 -0.16; Al(s) 0.52 2.12 0.06; Ni(s) 2.97 1.29 -0.17"}}, "notes": ["Whatever has over nine atoms other than H is in a wider cell than the rest. Each energy is taken against its own cell's clean slab."], "run_times": ["a search for a fragment's poses with the learned potential PET-MAD (139 atoms): 1,206 s on 16 vCPUs (AMD EPYC).", "a search for a step's saddles with the learned potential PET-MAD (139 atoms): 936 s on 16 vCPUs (AMD EPYC).", "rev-vdW-DF2 search for a saddle and its ends in our DFT code, with the learned potential PET-MAD choosing the steps, 2 runs (139 atoms): 869 to 1,706 s each on 16 vCPUs (AMD EPYC).", "rev-vdW-DF2 relaxation of a slab in our DFT code (112 atoms): 39 s on 16 vCPUs (AMD EPYC).", "rev-vdW-DF2 single point on a slab in our DFT code, with a search for lower electronic states, 3 runs (112 to 139 atoms): 30 to 483 s each on 16 vCPUs (AMD EPYC).", "r²SCAN+rVV10 single point on a slab in our DFT code, with a search for lower electronic states, 2 runs (112 to 139 atoms): 181 to 294 s each on 16 vCPUs (AMD EPYC).", "optB88-vdW single point on a slab in our DFT code, with a search for lower electronic states, 2 runs (112 to 139 atoms): 49 to 115 s each on 16 vCPUs (AMD EPYC).", "RPBE single point on a slab in our DFT code, with a search for lower electronic states, 2 runs (112 to 139 atoms): 39 to 93 s each on 16 vCPUs (AMD EPYC, Intel Xeon).", "searches for saddles and their ends with a learned potential, and not DFT (139 atoms): 26 s on one shared H100.", "rev-vdW-DF2 force constants of an adsorbate by finite differences in our DFT code, 5 runs (139 atoms): 1,026 to 1,329 s each on 16 vCPUs (AMD EPYC)."]}